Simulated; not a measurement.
{"formula": "V3W(PO4)6", "space_group": "P1", "property": "relaxed structure and formation energy", "method": {"name": "r²SCAN+U (U = 1 eV on V and 3 eV on W)", "program": "dft", "known_error": "On oxides and halides with a U in our tests, it missed measured formation enthalpies by 0.03 eV per atom and volumes by 1% on average. Its competing phases and elements may have used any of our builds. Put on one zero, their energies agreed within 0.13 meV per atom in nine of ten, but about one magnetic run in fifty ended in another state."}, "notes": ["DFT took every step of the relaxation. No distortion of lower symmetry was looked for, except any that an order of spins or orbitals brings, so the crystal may be unstable against one.", "The values with spin–orbit coupling rest on a further run, with no atom moved and the spins started along c. All the others leave it out.", "The hull is built from a list of measured and predicted phases of these elements, in the same method. Most of those were relaxed by a learned potential and then loosely by DFT, which in a few left the potential's cell as it was.", "The energies of the metals with a U, and of O₂, F₂ and Cl₂, each have a shift that is fitted to measured formation enthalpies.", "A label such as V1 counts that element's sites, in the structure's order.", "The formation energy is relative to V's fitted energy, W's fitted energy, black P (measured enthalpies usually start from red P or else from white P, which lies higher) and O₂'s fitted energy.", "The formation energy isn't corrected for spin–orbit coupling.", "In our tests on six oxides and oxyhalides of Ti or V with one d electron, the gap in r²SCAN with a U was 0.1 to 0.7 eV too narrow in three, but about 0.8 too wide in the three whose measured gaps are only 0.1 to 0.2 eV.", "r²SCAN+U can choose the wrong magnetic order, or give one to a crystal that really has none.", "A U can give moments to a compound with one d electron that really has none, as it does the metal SrVO₃, and VO₂, whose ions really pair.", "With a U, an order of the d orbitals can distort a crystal far more than it really does."], "caution": "Some of these results are doubtful; see the notes after them.", "values": {"formation_energy_eV_per_atom": -2.43, "energy_above_hull_meV_per_atom": 1, "band_gap_eV": 1.12, "gap_is_direct": true, "least_direct_gap_eV": 1.12, "density_g_per_cm3": 3.39, "volume_Å3_per_atom": 13.06, "magnetic_order": "ferromagnetic", "kind_of_order_is_decided_in_this_method": false, "net_moment_μB_per_formula_unit": 3.0, "band_gap_with_spin_orbit_eV": 1.11, "dimensions_of_bonding": 3, "is_polar": true, "nearest_neighbours_Å": {"P–O": 1.5, "V–O": 1.84, "W–O": 1.88}, "neighbours": {"V1, V2 and V3": "6 O at 1.84 to 1.96 Å [VO₆ octahedron, angles 86 to 94°]", "W": "6 O at 1.88 to 1.92 Å [WO₆ octahedron]", "P1, P2, P3, P4, P5 and P6": "4 O at 1.50 to 1.59 Å", "O1, O2, O3, O4, O5, O7, O8, O11, O12, O13, O14, O17, O18, O20, O21, O22, O23 and O24": "1 P at 1.50 to 1.54 Å and 1 V at 1.84 to 1.96 Å (P–O–V 140 to 163°)", "O6, O9, O10, O15, O16 and O19": "1 P at 1.56 to 1.59 Å and 1 W at 1.88 to 1.92 Å (P–O–W 146 to 161°)"}, "lowest_mixture_of_other_formulas": [{"formula": "VP2O7", "space_group": "P-1", "share_of_atoms": 0.882, "formation_energy_eV_per_atom": -2.462, "structure_is_from": "Alexandria"}, {"formula": "WO3", "space_group": "Pbcn", "share_of_atoms": 0.118, "formation_energy_eV_per_atom": -2.2, "structure_is_from": "the Materials Project"}], "energy_above_that_mixture_meV_per_atom": 1}, "structure": {"cell": {"a": 8.383, "b": 8.405, "c": 8.706, "alpha": 90.58, "beta": 118.34, "gamma": 119.71}, "sites": [["V", "1a", 0, 0, 0], ["V", "1a", 0.0002, 0.4972, 0.5109], ["V", "1a", 0.5724, 0.28, 0.8621], ["W", "1a", 0.567, 0.7779, 0.3551], ["P", "1a", 0.0553, 0.3837, 0.1762], ["P", "1a", 0.0745, 0.1786, 0.691], ["P", "1a", 0.5014, 0.8866, 0.6927], ["P", "1a", 0.5037, 0.1099, 0.1779], ["P", "1a", 0.7863, 0.6042, 0.6864], ["P", "1a", 0.7931, 0.669, 0.1845], ["O", "1a", 0.0403, 0.1968, 0.1594], ["O", "1a", 0.0422, 0.1622, 0.8493], ["O", "1a", 0.0665, 0.4393, 0.35], ["O", "1a", 0.105, 0.3639, 0.6552], ["O", "1a", 0.26, 0.1659, 0.7202], ["O", "1a", 0.2818, 0.5495, 0.2097], ["O", "1a", 0.2929, 0.7285, 0.6717], ["O", "1a", 0.296, 0.0961, 0.1346], ["O", "1a", 0.4697, 0.9144, 0.2101], ["O", "1a", 0.4931, 0.8403, 0.5139], ["O", "1a", 0.5308, 0.0825, 0.7154], ["O", "1a", 0.534, 0.1202, 0.02], ["O", "1a", 0.6167, 0.446, 0.7135], ["O", "1a", 0.6269, 0.4756, 0.0274], ["O", "1a", 0.6432, 0.7212, 0.2014], ["O", "1a", 0.6523, 0.634, 0.5023], ["O", "1a", 0.6971, 0.8971, 0.8531], ["O", "1a", 0.699, 0.2684, 0.3568], ["O", "1a", 0.8569, 0.0033, 0.5124], ["O", "1a", 0.8855, 0.3908, 0.0074], ["O", "1a", 0.917, 0.5434, 0.6575], ["O", "1a", 0.9239, 0.6537, 0.369], ["O", "1a", 0.941, 0.8303, 0.1441], ["O", "1a", 0.948, 0.7963, 0.8371]], "relaxed_in": "r²SCAN+U (U = 1 eV on V and 3 eV on W)", "before_relaxation": {"source": "a calculated one from the Materials Project", "space_group": "R3", "cell": {"a": 8.616, "c": 21.786}, "sites": [["V", "3a", 0, 0, 0], ["V", "3a", 0, 0, 0.2168], ["V", "3a", 0, 0, 0.5003], ["W", "3a", 0, 0, 0.7167], ["P", "9b", 0.001, 0.2888, 0.606], ["P", "9b", 0.0068, 0.7232, 0.1088], ["O", "9b", 0.0268, 0.8284, 0.0502], ["O", "9b", 0.028, 0.8319, 0.7668], ["O", "9b", 0.0287, 0.1988, 0.5501], ["O", "9b", 0.0303, 0.1952, 0.2687], ["O", "9b", 0.1641, 0.6981, 0.8329], ["O", "9b", 0.1649, 0.4722, 0.3313], ["O", "9b", 0.1663, 0.6936, 0.1148], ["O", "9b", 0.1674, 0.4717, 0.6153]]}}, "notes_on_the_results": {"notes": ["Opposed spins lay about as low or lower in the rougher runs, and that order may not have been relaxed in the structure by which parallel spins then gained, so the kind of order isn't decided.", "The crystal's relaxation began in space group R3 with 34 atoms in the primitive cell, and didn't keep that symmetry.", "Through its 6 O, each V shares corners with 6 P. Through its 6 O, W shares corners with 6 P. Through its 4 O, each P shares corners with 3 V and 1 W.", "No other structure of this formula was found to lie lower.", "Occupations of the d shells' natural orbitals, out of 1 for each spin, with U = 1 eV on V and 3 eV on W: V2, majority 0.97, 0.32, 0.27, 0.23 × 2 and minority 0.28, 0.26, 0.18, 0.17, 0.11; V3, majority 0.98, 0.32, 0.27, 0.23, 0.22 and minority 0.28, 0.26, 0.17, 0.16, 0.11; V1, majority 0.98, 0.32, 0.27, 0.23, 0.22 and minority 0.28, 0.26, 0.17 × 2, 0.11; W, majority 0.37 × 2, 0.34, 0.33 × 2 and minority 0.37 × 2, 0.33 × 2, 0.32.", "The electrons with a U may settle in several states, and this is the lowest that a search found in this cell. The orbitals with a U have less symmetry than the starting structure, and the atoms were free to follow.", "The band gap is direct, at a point near k = (0.37, 0.09, −0.03). Both edges of the gap belong to the majority spin. The valence bands are as high at a point near k = (0.24, 0.19, 0.08), to within 0.01 eV. The conduction bands are as low at a point near k = (−0.61, 0.4, 0.43), to within 0.01 eV. Here k is in the reciprocal axes of the conventional cell."]}, "run_times": {"relaxation_and_ground_state": ["The learned potential PET-OMat, first guess at the structure, which DFT may not use (34 atoms): 18 s on 4 vCPUs (Intel Xeon).", "r²SCAN+U single point, 4 runs (spin-polarised): from 32 s (34 atoms, 3×3×3 k-mesh) to 3.2 min (68 atoms, 32 k-points, light settings) on 16 vCPUs (AMD EPYC), summing to 5.7 min.", "r²SCAN+U search for the lowest filling of the orbitals, 5 runs (34 atoms, spin-polarised, light settings): from 69 s (8 k-points) to 22 min (9 k-points) on 4 vCPUs (AMD EPYC), summing to 62 min.", "r²SCAN+U search for the lowest filling of the orbitals (68 atoms, 4 k-points, spin-polarised, light settings): 74 s on 16 vCPUs (AMD EPYC).", "r²SCAN+U single point, 132 runs: from 10 s (34 atoms, 50 k-points, light settings) to 6.7 min (68 atoms, 32 k-points, spin-polarised, light settings) on 16 vCPUs (AMD EPYC), summing to 2.5 h.", "r²SCAN+U single point, 2 runs (136 atoms, 40 k-points, spin-polarised): 5.4 to 7.9 min each on 32 vCPUs (AMD EPYC).", "r²SCAN+U relaxation, 12 runs (spin-polarised): from 38 s (34 atoms, 3×3×3 k-mesh, 6 steps) to 14 min (68 atoms, 24 k-points, 19 steps) on 16 vCPUs (AMD EPYC), summing to 42 min.", "r²SCAN+U single point with band energies, 4 runs (34 atoms, spin-polarised): from 47 s (3×3×3 k-mesh, bands at 20 k-points) to 3.4 min (108 k-points, bands at 122 k-points) on 16 vCPUs, summing to 7.8 min.", "r²SCAN+U+SOC single point with band energies (34 atoms, 3×3×3 k-mesh, bands at 20 k-points): 8.8 min on 16 vCPUs (AMD EPYC).", "Together these used 69 vCPU-hours."]}}